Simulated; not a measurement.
{"formula": "Sc3Ag2In3", "space_group": "P-62m", "property": "orbital make-up of the electronic states", "method": {"name": "r²SCAN, with Löwdin's projections of the states", "program": "our DFT code", "known_error": "In our tests on 61 crystals, our DFT code and VASP agreed within 0.05 eV on a centre and 1 point on a share nine times in ten, but another choice of orbitals often changes a share by 10 to 60% of itself, and typically moves a centre by 0.1 eV, or by 0.3 for an early metal's d and 0.7 for a metal's p."}, "notes": ["Our DFT code projects the states on free atoms' orbitals, made orthogonal by Löwdin's method, and our own script averages over energy, so counts and shares are approximate.", "A shell's centre is the mean energy of the middle 80% of its filled states, over all its element's atoms, and its marks are the means around their 10% and 90% points. Its count includes its share of the bonds, so a formally empty shell has one too.", "Energies are from the Fermi level, and states are counted down to −12 eV, or −17 for Sc 3d, In 5s and In 5p. A shell may have gaps between its marks, so its centre is a mean and needn't be a level. Weight in a distant band can pull a mark far out, and the centre too.", "Densities of states are of both spins, and are converged to about 5%, except beside narrow peaks and in dips. Those at the Fermi level are averaged over about 0.1 eV, so beside a steep edge they take in its tail.", "The rest of the states lies in shells that aren't named, such as most elements' outer s, or in no orbital, as between the atoms. Most metals' empty p shells aren't projected on, so their neighbours' counts and shares take in part of that weight.", "The d shell of Sc is wide enough to take in part of the neighbours' states, so its weight in the filled states and at the Fermi level can be too high.", "These states are calculated without spin–orbit coupling, which would split In 5p."], "structure": {"cell": {"a": 7.523, "c": 3.49}, "sites": [["Sc", "3f", 0.4052, 0, 0], ["Ag", "2d", "1/3", "2/3", 0.5], ["In", "3g", 0.7613, 0, 0.5]], "relaxed_in": "r²SCAN", "starting_structure": "a calculated one from the Alexandria database"}, "values": {"filled_shells": {"Sc 3d": {"electrons_per_atom": 1.8, "centre_eV": -1.74, "lower_mark_eV": -5.6, "upper_mark_eV": -0.2}, "Ag 4d": {"electrons_per_atom": 9.7, "centre_eV": -5.68, "lower_mark_eV": -6.1, "upper_mark_eV": -5.0}, "In 5s": {"electrons_per_atom": 1.2, "centre_eV": -5.78, "lower_mark_eV": -8.1, "upper_mark_eV": -2.3}, "In 5p": {"electrons_per_atom": 2.5, "centre_eV": -2.59, "lower_mark_eV": -6.3, "upper_mark_eV": -0.5}}, "states_at_the_fermi_level_per_eV_per_atom": 0.56, "mean_states_per_eV_per_atom_in_ranges_from_the_fermi_level": {"−1.5 to 0 eV": 0.57, "−0.3 to 0 eV": 0.67, "0 to 0.3 eV": 0.63, "0 to 1.5 eV": 0.7}, "shares_at_the_fermi_level_percent": {"Sc 3d": 60, "In 5p": 22, "In 5s": 3, "Ag 4d": 3, "the rest": 13}, "states_at_the_fermi_level_per_eV_per_atom_of_its_element": {"Sc 3d": 0.89, "Ag 4d": 0.059, "In 5s": 0.041, "In 5p": 0.33}}, "ground_state": {"method": "r²SCAN", "program": "our DFT code", "energy_above_hull_meV_per_atom": 37, "magnetic_order": "none"}, "notes_on_the_results": {"notes": ["Within 1.5 eV of the Fermi level the density of states, per eV and atom and averaged over about 0.1 eV, is highest (1.38) at the upper end of that range. Within 1.5 eV of the Fermi level it is lowest (0.40) at −1.00 eV."]}, "run_times": {"this_property": ["Our DFT code, r²SCAN single point with density of states (8 atoms, 360 k-points, 1,900-point k-mesh for the density of states): 44 s on 4 vCPUs (AMD EPYC)."]}}